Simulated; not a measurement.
{"formula": "Li3Bi2PuSe6", "space_group": "C2/m", "property": "orbital make-up of the electronic states", "method": {"name": "r²SCAN, with Löwdin's projections of the states", "program": "our DFT code", "known_error": "In our tests on 61 crystals, our DFT code and VASP agreed within 0.05 eV on a centre and 1 point on a share nine times in ten, but another choice of orbitals often changes a share by 10 to 60% of itself, and typically moves a centre by 0.1 eV, or by 0.3 for an early metal's d and 0.7 for a metal's p."}, "notes": ["Our DFT code projects the states on free atoms' orbitals, made orthogonal by Löwdin's method, and our own script averages over energy, so counts and shares are approximate.", "A shell's centre is the mean energy of the middle 80% of its filled states, over all its element's atoms, and its marks are the means around their 10% and 90% points. Its count includes its share of the bonds, so a formally empty shell has one too.", "Energies are from the valence-band top, and states are counted down to −12 eV, or −17 for Bi 6s, Bi 6p, Pu 6d and Se 4p. A shell may have gaps between its marks, so its centre is a mean and needn't be a level. Weight in a distant band can pull a mark far out, and the centre too.", "In reality the 5f states of Pu are much changed by spin–orbit coupling and by correlation, which are left out, so their figures are only a rough guide.", "The shares of the highest filled and the lowest empty state are means over any states that are degenerate with them. Those within 0.3 eV can differ, since a flatter band nearby can outweigh that state.", "The rest of the states lies in shells that aren't named, such as most elements' outer s, or in no orbital, as between the atoms. Most metals' empty p shells aren't projected on, so their neighbours' counts and shares take in part of that weight.", "The d shell of Pu is wide enough to take in part of the neighbours' states, so its weight in the filled states can be too high.", "These states are calculated without spin–orbit coupling, which would split Bi 6p and Se 4p, and could mix or swap the make-up of the band edges.", "The remaining notes are on the crystal's structure and ground state.", "A partly filled 5f shell has several states in r²SCAN, and a calculation can end in one that is up to 0.1 eV per atom above the lowest, with another gap and another ranking of the magnetic orders.", "r²SCAN puts the filled 5f levels of plutonium too high and the empty ones too low, so the real gap may be much wider than r²SCAN's.", "The ground state's band edges weren't searched for again with spin–orbit coupling, so its gap with that may be too wide. The ground state's two gaps alone don't show whether spin–orbit coupling has inverted the bands.", "With spin–orbit coupling a gap in r²SCAN is usually too narrow, unless the bands are inverted, so it needn't be nearer the real one than the gap without.", "r²SCAN can choose the wrong magnetic order, or give one to a crystal that really has none."], "caution": "The crystal's structure or ground state is in some doubt; see the notes after the results.", "structure": {"cell": {"a": 7.165, "b": 12.428, "c": 6.999, "beta": 109.74}, "sites": [["Li", "2a", 0, 0, 0], ["Li", "4g", 0, 0.3198, 0], ["Bi", "4h", 0, 0.1651, 0.5], ["Pu", "2d", 0, 0.5, 0.5], ["Se", "4i", 0.2531, 0, 0.7601], ["Se", "8j", 0.2474, 0.1664, 0.2396]], "relaxed_in": "r²SCAN", "starting_structure": "a calculated one from the Alexandria database"}, "values": {"filled_shells": {"Bi 6s": {"electrons_per_atom": 2.0, "centre_eV": -10.34, "lower_mark_eV": -13.7, "upper_mark_eV": -3.1}, "Bi 6p": {"electrons_per_atom": 2.2, "centre_eV": null, "lower_mark_eV": null, "upper_mark_eV": -2.5}, "Pu 6d": {"electrons_per_atom": 2.0, "centre_eV": null, "lower_mark_eV": null, "upper_mark_eV": -1.4}, "Pu 5f": {"electrons_per_atom": 5.3, "centre_eV": -0.55, "lower_mark_eV": -1.8, "upper_mark_eV": 0.0}, "Se 4p": {"electrons_per_atom": 4.7, "centre_eV": -2.41, "lower_mark_eV": -4.3, "upper_mark_eV": -1.1}}, "shares_within_0.3_eV_of_the_valence_band_top_percent": {"Pu 5f": 87, "Se 4p": 11, "Bi 6p": 1, "the rest": 1}, "shares_within_0.3_eV_of_the_conduction_band_bottom_percent": {"Pu 5f": 86, "Se 4p": 10, "Bi 6p": 2, "the rest": 2}, "shares_of_the_highest_filled_state_percent": {"Pu 5f": 97, "Se 4p": 2}, "shares_of_the_lowest_empty_state_percent": {"Pu 5f": 81, "Se 4p": 11, "Bi 6p": 5, "the rest": 3}}, "ground_state": {"method": "r²SCAN", "program": "our DFT code", "energy_above_hull_meV_per_atom": 0, "magnetic_order": "antiferromagnetic"}, "notes_on_the_results": {"notes": ["Part of Bi 6p lies far down, among the s bands, which pull its lower mark down to −10.6 eV, and can pull its centre too, which comes out at −4.24 eV, so neither is given as a value.", "Part of Pu 6d lies far down, among the s bands, which pull its lower mark down to −12.9 eV, and can pull its centre too, which comes out at −4.91 eV, so neither is given as a value.", "The remaining notes are on the crystal's structure and ground state.", "The ground state's moments on plutonium are the spins alone, without the orbital moments that spin–orbit coupling brings. The real moments on plutonium, and their order, may be quite different, or they may vanish.", "In its magnetic order, a distortion shifts atoms by up to 0.01 Å, which is averaged out in the structure that is given."]}, "run_times": {"this_property": ["Our DFT code, r²SCAN single point with density of states (24 atoms, 48 k-points, 378-point k-mesh for the density of states, spin-polarised): 9.7 min on 16 vCPUs (Intel Xeon).", "Our DFT code, r²SCAN single point with density of states (24 atoms, 48 k-points, 378-point k-mesh for the density of states, spin-polarised): 4.7 min on 32 vCPUs (Intel Xeon).", "Together these used 5.1 vCPU-hours."]}}